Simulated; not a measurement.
{"kind": "a ferroelectric domain wall in a random alloy", "material": "Al₀.₈₃₃B₀.₁₆₇N", "phase": "wurtzite (P6₃mc), whose non-polar parent has flat hexagonal layers. That phase is assumed, and needn't be the stable one, nor switch in practice", "condition": "on its own relaxed lattice", "wall": "180° wall on (11-20), the armchair inversion boundary", "method": "Plane-wave PAW DFT at 0 K, with no applied field and no zero-point energy, in the DFT code, whose builds are named with the runs below. The main method is r²SCAN+rVV10, on whose forces the structures were relaxed. The periodic cell has 240 sites and two walls, and is 23 Å long. It holds one random arrangement (number 1), with the guests spread evenly over the planes, and its lattice is the single domain's, relaxed in the host's shape. The wall's energy is the mean of four walls, from two cells in which the domains have changed places, so that the alloy's local preference for either domain cancels. One wall was then put at four places, 1.5 Å apart, which climbing elastic bands join, with the wall held flat, so that all the rows of atoms in one plane reverse together. A wall that moves row by row meets lower barriers. The learned potential PET-MAD proposed starts and steps. It relaxed 6 shaken copies of each single domain, 11 of each place of the wall and several starting paths for each band, and DFT tried the lowest. A copy of a single domain in which a row had reversed wasn't counted, though in a rich alloy one can be lower. The values in r²SCAN, PBEsol, LDA and HSE06 are single points on the main method's structures, stretched as each one's lattice of the pure host is, which tend to agree better than separate relaxations would. In a rich alloy the pure host's stretch leaves the other methods under stress. The DFT code's energies are on a shifted 2×2×1 k-mesh, at a cutoff of 540 eV (510 in HSE06). Its search for lower electronic states was on for each of those points, which were closed shells, without spin.", "numerical_checks": "One arrangement in a small cell is only a sample. Along one series of AlScN the wall's energy strayed from a smooth trend by up to about 20%. Barriers hold only for the cell that is named, since in AlN eight lone defects' effects on one changed by 100% of their mean size, on average, in a cell of twice the area.", "series": ["The 180° wall on (11-20), the armchair inversion boundary, in AlN alloyed with B, in arrangement 1, changing the share of its Al that is replaced", "The 180° wall on (11-20), the armchair inversion boundary, in AlN with about 17% of its Al replaced, in arrangement 1, changing the guests"], "lab_check": "No measured barrier or binding energy was found, nor any directly measured wall energy, so those are unchecked. The main method met five of six marks on walls' structure and gap, which were set beforehand. At GaN's (10-10) wall one domain's Ga layers lie 7.5 pm along c from the other's N layers, against a measured 8 ± 1 (7% less), and the wall expands by 4.7 pm, against 0 ± 4, which is the miss (1.7% of the planes' spacing; Labat et al., doi:10.1021/acsnano.5b03857). That plane is lower than (11-20), as is seen. The gap there is unchanged within 0.4%, where luminescence suggests a fall of 0.55% (arXiv:1607.04036). That met its mark only barely, so small changes of a gap shouldn't be trusted. In GaN with 31% Sc, the steps between facing columns are 2% larger for the metals, and 15% smaller for N, than those imaged in a film that its authors modelled at that share (arXiv:2312.08645).", "wall_energy_mJ_per_m2": {"r²SCAN+rVV10": 332, "r²SCAN": 315, "PBEsol": 323, "LDA": 343, "HSE06": 316}, "mean_barrier_of_the_three_steps_in_both_directions_mJ_per_m2": {"r²SCAN+rVV10": 284, "r²SCAN": 289, "PBEsol": 267, "LDA": 276, "HSE06": 295}, "agreement": "The methods agree on the sign of the wall's energy, and span 8% of the largest value. The methods agree on the sign of the mean barrier to one step of the wall, and span 9% of the largest value.", "frame": "The wall lies in the xy plane, with the domain A above it and B below, and a step moves it upwards, so that B grows. From the non-polar parent, A's cations are shifted against its anions towards +x, and B's towards −x, and at a 90° wall both towards +z as well. A row is a line of atoms along x.", "steps": [{"band": 1, "cations_in_the_rows_that_reverse": {"Al": 7, "B": 1}, "barrier_upwards_and_downwards_eV": {"r²SCAN+rVV10": [1.857, 1.354], "r²SCAN": [1.838, 1.38], "PBEsol": [1.792, 1.234], "LDA": [1.859, 1.249], "HSE06": [1.863, 1.364]}}, {"band": 2, "cations_in_the_rows_that_reverse": {"Al": 7, "B": 3}, "barrier_upwards_and_downwards_eV": {"r²SCAN+rVV10": [1.523, 2.451], "r²SCAN": [1.531, 2.525], "PBEsol": [1.52, 2.318], "LDA": [1.597, 2.322], "HSE06": [1.59, 2.584]}}, {"band": 3, "cations_in_the_rows_that_reverse": {"Al": 7, "B": 1}, "barrier_upwards_and_downwards_eV": {"r²SCAN+rVV10": [1.9, 1.713], "r²SCAN": [1.969, 1.755], "PBEsol": [1.771, 1.563], "LDA": [1.763, 1.571], "HSE06": [2.018, 1.76]}}], "in_r²SCAN+rVV10": {"lattice_Å": {"a": 3.027, "c": 4.836}, "shift_between_the_domains_as_a_share_of_the_pure_host's": 0.981, "wall's_area_in_the_cell_Å2": 101.4, "pure_host's_wall_energy_mJ_per_m2": 299, "bonds_and_charges": {"about": "An ion's neighbours are the counter-ions within 1.27 times the mean of its three shortest bonds.", "in_a_single_domain": {"Al": {"ions_by_number_of_neighbours": {"4": 100}, "shortest_mean_longest_bond_Å": [1.823, 1.879, 1.976], "least_and_most_Bader_charge": [2.49, 2.51]}, "N": {"least_and_most_Bader_charge": [-2.51, -2.14]}, "B": {"ions_by_number_of_neighbours": {"3": 3, "4": 17}, "shortest_mean_longest_bond_Å": [1.47, 1.644, 1.781], "least_and_most_Bader_charge": [2.15, 2.25]}}, "within_2.9_Å_of_the_walls": {"Al": {"ions_by_number_of_neighbours": {"4": 54}, "shortest_mean_longest_bond_Å": [1.803, 1.872, 1.973], "least_and_most_Bader_charge": [2.49, 2.51]}, "N": {"least_and_most_Bader_charge": [-2.51, -2.29]}, "B": {"ions_by_number_of_neighbours": {"3": 3, "4": 7}, "shortest_mean_longest_bond_Å": [1.444, 1.613, 1.768], "least_and_most_Bader_charge": [2.19, 2.26]}}}}, "gap_on_the_k-mesh,_which_misses_Γ,_in_a_single_domain_and_with_the_walls_eV": {"r²SCAN+rVV10": [4.22, 4.06], "HSE06": [5.0, 4.86]}, "structure_in_r²SCAN+rVV10": {"about": "The atoms within 2.9 Å of the plane where the domains were joined, in Å.", "cell": [[9.672, 0.0, 0.0], [0.0, 10.485, 0.0], [-0.029, 2.598, 22.74]], "atoms": ["Al -0.213 4.259 -2.265", "Al 2.260 6.016 -2.360", "N 0.394 6.013 -2.341", "N 2.941 4.307 -2.321", "Al -0.242 9.523 -2.302", "Al 2.274 0.747 -2.286", "N 0.398 0.765 -2.229", "N 2.944 9.427 -2.295", "B 4.528 4.433 -2.326", "Al 6.925 5.983 -2.324", "N 4.993 6.025 -2.545", "N 7.615 4.258 -2.238", "B 4.425 9.092 -2.286", "Al 6.919 0.795 -2.145", "N 5.094 1.003 -1.994", "N 7.575 9.561 -2.346", "Al -0.283 1.660 -0.729", "Al 2.412 3.388 -0.800", "N 0.461 3.333 -0.821", "N 2.947 1.615 -0.799", "Al -0.249 6.887 -0.838", "Al 2.197 8.624 -0.748", "N 0.301 8.634 -0.770", "N 2.746 6.890 -0.801", "B 4.429 1.301 -0.747", "Al 6.845 3.326 -0.814", "N 5.104 3.985 -0.946", "N 7.515 1.607 -0.581", "Al 4.612 6.902 -0.912", "Al 7.024 8.691 -0.835", "N 5.079 8.719 -0.971", "N 7.483 6.915 -0.792", "Al 0.352 9.548 0.873", "Al 2.872 0.800 0.869", "N -0.389 0.730 0.872", "N 2.257 9.568 0.845", "Al 0.473 4.235 0.799", "Al 2.888 5.960 0.802", "N -0.150 5.980 0.774", "N 2.353 4.239 0.832", "Al 5.244 9.625 0.774", "B 7.662 0.772 0.810", "N 4.739 0.915 0.730", "N 7.154 9.666 0.778", "B 5.449 4.695 0.268", "Al 7.649 5.999 0.838", "N 4.830 5.967 0.724", "N 6.864 4.349 0.734", "Al 0.363 6.892 2.315", "Al 2.778 8.620 2.364", "N -0.080 8.716 2.487", "N 2.236 6.865 2.278", "Al 0.340 1.603 2.312", "Al 2.996 3.338 2.303", "N -0.297 3.350 2.239", "N 2.183 1.649 2.304", "Al 5.326 6.846 2.318", "Al 7.697 8.668 2.348", "N 4.666 8.600 2.237", "N 7.202 6.836 2.445", "B 5.326 1.683 2.210", "Al 7.458 3.393 2.211", "N 4.838 3.100 2.393", "N 6.978 1.535 2.109"]}, "run_times": ["r²SCAN+rVV10 relaxation of the unit cell, with starts or steps proposed by the learned potential PET-MAD, and its Berry phases (4 atoms): 26 s on 8 vCPUs (AMD EPYC).", "r²SCAN+rVV10 relaxations and elastic bands of a clean wall in the DFT code, with starts or steps proposed by the learned potential PET-MAD (60 atoms): 322 s on 8 vCPUs (AMD EPYC).", "r²SCAN+rVV10 single points, with a search for lower electronic states (60 atoms): 61 s on 8 vCPUs (AMD EPYC).", "r²SCAN+rVV10 relaxations of the alloy's two single domains, in the DFT code, with starts or steps proposed by the learned potential PET-MAD (240 atoms): 753 s on 16 vCPUs (AMD EPYC).", "r²SCAN+rVV10 relaxations of the alloy with the wall at one place, in the DFT code, with starts or steps proposed by the learned potential PET-MAD, 5 runs (240 atoms): 354 to 537 s each on 16 vCPUs (AMD EPYC).", "r²SCAN+rVV10 elastic bands of one step of the wall, in the DFT code, with starts or steps proposed by the learned potential PET-MAD, 3 runs (240 atoms): 2,958 to 7,008 s each on 16 vCPUs (AMD EPYC).", "r²SCAN+rVV10 elastic band in the DFT code, repeated with more images, with starts or steps proposed by the learned potential PET-MAD (240 atoms): 1,497 s on 16 vCPUs (AMD EPYC).", "r²SCAN+rVV10 single points, with a search for lower electronic states (240 atoms): 555 s on 16 vCPUs (AMD EPYC).", "r²SCAN relaxation of the unit cell, with starts or steps proposed by the learned potential PET-MAD, and its Berry phases (4 atoms): 22 s on 8 vCPUs (AMD EPYC).", "r²SCAN single points, with a search for lower electronic states (240 atoms): 304 s on 16 vCPUs (AMD EPYC).", "PBEsol relaxation of the unit cell, with starts or steps proposed by the learned potential PET-MAD, and its Berry phases (4 atoms): 20 s on 8 vCPUs (AMD EPYC).", "PBEsol single points, with a search for lower electronic states (240 atoms): 296 s on 16 vCPUs (Intel Xeon).", "LDA relaxation of the unit cell, with starts or steps proposed by the learned potential PET-MAD, and its Berry phases (4 atoms): 17 s on 8 vCPUs (AMD EPYC).", "LDA single points, with a search for lower electronic states (240 atoms): 188 s on 16 vCPUs (AMD EPYC).", "HSE06 relaxation of the unit cell, with starts or steps proposed by the learned potential PET-MAD (4 atoms): 19 s on 8 vCPUs (AMD EPYC).", "HSE06 single points, with a search for lower electronic states (240 atoms): 131 s on one H200."]}